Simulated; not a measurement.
{"series": "TiCpCl3* + Si* → TiCpCl2* + SiCl* (Cp is cyclopentadienyl, C5H5), on the clean faces of conductors", "what_changes": "the face", "about": "These values are gathered from the members' own records, and the series may have further members that aren't given here. A pair of members is compared in the methods that have both. The methods disagree on it if two put it in opposite orders, each by more than any stated margin, and it's otherwise too close to tell if one is within that margin. Signs are counted likewise. A percentage is null where the mean size is within the margin. Agreement between methods doesn't show that they're right.", "quantities": [{"quantity": "the reaction's energy, in eV", "methods_and_checks": ["Plane-wave PAW DFT. rev-vdW-DF2 made the structures and vibrations, from starts that learned potentials proposed, and r²SCAN+rVV10, optB88-vdW and RPBE are single points on those structures. optB88-vdW is close kin to rev-vdW-DF2, so their agreement shows little, and RPBE has no dispersion, so it binds large fragments too weakly. A star marks what is adsorbed. Each fragment is alone in its cell on a clean face, where a film that grows is crowded and rough. Energies are electronic, with no zero-point energy unless they say so. Against 9 binding energies of H, O and small molecules on Ru, Rh and Ir, derived from measurements, the mean absolute error was 0.33 eV (29% of the mean size) in rev-vdW-DF2, 0.49 (43%) in r²SCAN+rVV10, 0.33 (29%) in optB88-vdW and 0.29 (25%) in RPBE. In rev-vdW-DF2, all of them were too strong. RPBE's error is mostly that of NH₃ and two alkanes, which it binds too weakly or not at all. In rev-vdW-DF2, 7 differences between them of over 0.2 eV (0.61 on average) were 25% off, and 100% had the right sign. So rev-vdW-DF2 missed our pass mark (0.2 eV and 25%, with differences under 50% off and 85% right in sign). Trends between faces are barely tested. No measured case had a halogen, a precursor or a large ligand, or was on Mo or a compound. In all 26 whole reactions that were checked against tabulated enthalpies (of metal halides, carbonyls and RuO₄), all four methods put the way from the gaseous precursor to the film too far uphill, by a mean 1.6 to 1.9 eV a molecule (47% to 57% of the mean size). Their spread doesn't show this error, and how it's shared among the steps is unknown."], "members": [{"member": "C49-TiSi₂(021)", "note": "TiCpCl3* is taken as it lands from the gas, with no full bond from its Ti to the slab. A form with one may be much lower, and may be the one in which it lands on another face. TiCpCl2* moves an atom of the slab by 1.26 Å, so it doesn't simply lie on the face as that was cut.", "rev-vdW-DF2": -1.77, "r²SCAN+rVV10": -1.63, "optB88-vdW": -1.66, "RPBE": -1.39}, {"member": "C54-TiSi₂(111)", "note": "TiCpCl3* is taken as it lands from the gas, with no full bond from its Ti to the slab. A form with one may be much lower, and may be the one in which it lands on another face. Si* moves an atom of the slab by 0.77 Å, so it doesn't simply lie on the face as that was cut.", "rev-vdW-DF2": -0.34, "r²SCAN+rVV10": -0.26, "optB88-vdW": -0.18, "RPBE": 0.17}, {"member": "C54-TiSi₂(131)", "rev-vdW-DF2": -0.46, "r²SCAN+rVV10": -0.61, "optB88-vdW": -0.46, "RPBE": -0.84}, {"member": "TiSi(210)", "rev-vdW-DF2": -0.27, "r²SCAN+rVV10": -0.18, "optB88-vdW": -0.21, "RPBE": -0.2}, {"member": "Ti₅Si₃(0001)", "note": "TiCpCl3* is taken as it lands from the gas, with no full bond from its Ti to the slab. A form with one may be much lower, and may be the one in which it lands on another face. TiCpCl3* has no spin in r²SCAN+rVV10, which would make the slab a stronger magnet. Its energy includes rev-vdW-DF2's change with spin less the clean slab's, of -0.01 eV. TiCpCl3* had the program's warning on its electronic state: unconfirmed state. Si* has no spin in r²SCAN+rVV10, which would make the slab a stronger magnet. Its energy includes rev-vdW-DF2's change with spin less the clean slab's, of -0.01 eV. Si* had the program's warning on its electronic state: unconfirmed state. TiCpCl2* has no spin in r²SCAN+rVV10, which would make the slab a stronger magnet. Its energy includes rev-vdW-DF2's change with spin less the clean slab's, of -0.05 eV. TiCpCl2* had the program's warning on its electronic state: unconfirmed state. TiCpCl2* has a ring that lies on the slab, and holds its Ti by only one carbon, so it's well on the way to splitting. SiCl* has no spin in r²SCAN+rVV10, which would make the slab a stronger magnet. Its energy includes rev-vdW-DF2's change with spin less the clean slab's, of -0.01 eV. SiCl* had the program's warning on its electronic state: unconfirmed state.", "rev-vdW-DF2": -1.16, "r²SCAN+rVV10": -1.01, "optB88-vdW": -0.94, "RPBE": -0.52}], "agreement": {"margin": 0.05, "all methods but RPBE": {"on_each_member's_sign": {"agree": 5, "disagree": 0}, "on_each_pair's_order": {"agree": 9, "disagree": 0, "too_close_to_tell": 1}}, "all methods": {"on_each_member's_sign": {"agree": 4, "disagree": 1}, "on_each_pair's_order": {"agree": 8, "disagree": 2}}, "r²SCAN+rVV10 against rev-vdW-DF2": {"on_each_member's_sign": {"agree": 5, "disagree": 0}, "on_each_pair's_order": {"agree": 10, "disagree": 0}, "mean_difference": 0.062, "mean_absolute_difference_as_percent_of_the_mean_size": 15.3, "mean_absolute_difference_in_changes_between_members_as_percent_of_their_mean_size": 17.3}, "optB88-vdW against rev-vdW-DF2": {"on_each_member's_sign": {"agree": 5, "disagree": 0}, "on_each_pair's_order": {"agree": 9, "disagree": 0, "too_close_to_tell": 1}, "mean_difference": 0.11, "mean_absolute_difference_as_percent_of_the_mean_size": 13.8, "mean_absolute_difference_in_changes_between_members_as_percent_of_their_mean_size": 14.1}, "RPBE against rev-vdW-DF2": {"on_each_member's_sign": {"agree": 4, "disagree": 1}, "on_each_pair's_order": {"agree": 8, "disagree": 2}, "mean_difference": 0.244, "mean_absolute_difference_as_percent_of_the_mean_size": 49.5, "mean_absolute_difference_in_changes_between_members_as_percent_of_their_mean_size": 64.9}}}, {"quantity": "the barrier, as the rise from the reactants to the highest of them, the top and the products, in eV", "methods_and_checks": ["Plane-wave PAW DFT. rev-vdW-DF2 made the structures and vibrations, from starts that learned potentials proposed, and r²SCAN+rVV10, optB88-vdW and RPBE are single points on those structures. optB88-vdW is close kin to rev-vdW-DF2, so their agreement shows little, and RPBE has no dispersion, so it binds large fragments too weakly. A star marks what is adsorbed. Each fragment is alone in its cell on a clean face, where a film that grows is crowded and rough. Energies are electronic, with no zero-point energy unless they say so. Against 15 barriers of small molecules on Ru, Rh, Ir and NiAl, derived from measurements (three are those of functionals that match molecular beams, one of them RPBE), the mean absolute error was 0.41 eV (46% of the mean size) in rev-vdW-DF2, 0.50 (55%) in r²SCAN+rVV10, 0.35 (39%) in optB88-vdW and 0.16 (18%) in RPBE. On average rev-vdW-DF2 put the 7 from the gas 0.56 eV (77%) too low, the 5 splittings on the surface 0.29 eV (31%) too low and the 3 recombinations 0.28 eV (22%) too high. In rev-vdW-DF2, 29 differences between them of over 0.2 eV (0.87 on average) were 58% off, and 86% had the right sign. So rev-vdW-DF2 missed our pass mark (0.2 eV and 25%, with differences under 50% off and 85% right in sign). RPBE met it. Trends between faces are barely tested. No measured case had a halogen, a precursor or a large ligand, or was on Mo or a silicide. In all 26 whole reactions that were checked against tabulated enthalpies (of metal halides, carbonyls and RuO₄), all four methods put the way from the gaseous precursor to the film too far uphill, by a mean 1.6 to 1.9 eV a molecule (47% to 57% of the mean size). Their spread doesn't show this error, and how it's shared among the steps is unknown."], "members": [{"member": "C49-TiSi₂(021)", "note": "TiCpCl3* is taken as it lands from the gas, with no full bond from its Ti to the slab. A form with one may be much lower, and may be the one in which it lands on another face. TiCpCl2* moves an atom of the slab by 1.26 Å, so it doesn't simply lie on the face as that was cut. ", "r²SCAN+rVV10": 0.56, "optB88-vdW": 0.33, "RPBE": 0.46}, {"member": "C54-TiSi₂(111)", "note": "The saddle's mode hardly changes the reacting Ti–Cl or Cl–Si distance, so it's mainly another motion, such as a turn, a slide or an approach to the slab. TiCpCl3* is taken as it lands from the gas, with no full bond from its Ti to the slab. A form with one may be much lower, and may be the one in which it lands on another face. Si* moves an atom of the slab by 0.77 Å, so it doesn't simply lie on the face as that was cut. The top moves an atom of the slab by 1.62 Å, so it doesn't simply lie on the face as that was cut. ", "rev-vdW-DF2": 0.46, "r²SCAN+rVV10": 0.41, "optB88-vdW": 0.64, "RPBE": 1.21}, {"member": "C54-TiSi₂(131)", "rev-vdW-DF2": 0.63, "r²SCAN+rVV10": 0.69, "optB88-vdW": 0.65, "RPBE": 0.57}, {"member": "TiSi(210)", "rev-vdW-DF2": 0.59, "r²SCAN+rVV10": 0.65, "optB88-vdW": 0.63, "RPBE": 0.55}, {"member": "Ti₅Si₃(0001)", "note": "TiCpCl3* is taken as it lands from the gas, with no full bond from its Ti to the slab. A form with one may be much lower, and may be the one in which it lands on another face. TiCpCl3* has no spin in r²SCAN+rVV10, which would make the slab a stronger magnet. Its energy includes rev-vdW-DF2's change with spin less the clean slab's, of -0.01 eV. TiCpCl3* had the program's warning on its electronic state: unconfirmed state. Si* has no spin in r²SCAN+rVV10, which would make the slab a stronger magnet. Its energy includes rev-vdW-DF2's change with spin less the clean slab's, of -0.01 eV. Si* had the program's warning on its electronic state: unconfirmed state. TiCpCl2* has no spin in r²SCAN+rVV10, which would make the slab a stronger magnet. Its energy includes rev-vdW-DF2's change with spin less the clean slab's, of -0.05 eV. TiCpCl2* had the program's warning on its electronic state: unconfirmed state. TiCpCl2* has a ring that lies on the slab, and holds its Ti by only one carbon, so it's well on the way to splitting. SiCl* has no spin in r²SCAN+rVV10, which would make the slab a stronger magnet. Its energy includes rev-vdW-DF2's change with spin less the clean slab's, of -0.01 eV. SiCl* had the program's warning on its electronic state: unconfirmed state. The top has no spin in r²SCAN+rVV10, which would make the slab a stronger magnet. Its energy includes rev-vdW-DF2's change with spin less the clean slab's, of -0.01 eV. The top had the program's warning on its electronic state: unconfirmed state.", "rev-vdW-DF2": 1.44, "r²SCAN+rVV10": 1.61, "optB88-vdW": 1.54, "RPBE": 1.73}]}]}